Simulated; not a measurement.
{"formula": "BaMoO4", "space_group": "Pnma", "property": "elastic stiffness", "method": {"name": "r²SCAN, from the stresses under small strains with the atoms relaxed, at 0 K", "program": "dft", "known_error": "In our tests of r²SCAN on semiconductors and insulators without moments, the bulk modulus was typically 6% from the measured one (167 crystals), and the shear modulus 4%, mostly too high (57)."}, "notes": ["The remaining notes are on the crystal's structure and ground state.", "In a wide-gap oxide of Ti, V, Nb, Ta, Mo or W, the gap in r²SCAN is typically 0 to 15% below the measured edge of absorption, by our tests."], "caution": "Some of these results are doubtful; see the notes after them.", "structure": {"cell": {"a": 9.087, "b": 5.952, "c": 7.575}, "sites": [["Ba", "4c", 0.1812, 0.25, 0.1612], ["Mo", "4c", 0.0551, 0.25, 0.6866], ["O", "4c", 0.1896, 0.25, 0.5201], ["O", "4c", 0.3752, 0.25, 0.9008], ["O", "8d", 0.0764, 0.0057, 0.8179]], "relaxed_in": "r²SCAN", "starting_structure": "a guess, made by putting other elements into another crystal's structure, and relaxing or resizing it with learned potentials"}, "values": {"bulk_modulus_GPa": null, "shear_modulus_GPa": null, "young_modulus_GPa": null, "poisson_ratio": null, "elastically_stable": null, "elastic_constants_GPa": null, "density_g_per_cm3": 4.82}, "measured": ["Measured on BaMoO4 (scheelite, I41/a): density 4.975 g/cm³.", "Measured on BaMoO4 (I41/a): density 4.975 g/cm³ (298 K)."], "ground_state": {"method": "r²SCAN", "program": "dft", "energy_above_hull_meV_per_atom": 41, "magnetic_order": "none"}, "notes_on_the_results": {"notes": ["A strain of about 1% moves atoms by up to 0.54 Å, too far for the stresses to be taken as linear in it, so there are no reliable elastic constants. The crystal is very soft along that motion, or unstable. Atoms of the site O2, counting that element's sites in the structure's order, move furthest, one of them roughly along [101], under the strain ε₂ = −1%, ε₅ = +1.5% (x along a and y in the plane of a and b).", "A linear fit to the stresses all the same gives, in GPa, C₁₁ = 70.4, C₁₂ = 44.9, C₁₃ = 33.1, C₂₂ = 4.6, C₂₃ = 1.5, C₃₃ = 94.8, C₄₄ = −32.3, C₅₅ = 25.0, C₆₆ = 12.7 (atoms relaxed under strains of about 1%, x along a and y in the plane of a and b). By those the crystal would be mechanically unstable, but such a fit can't show that it is. These numbers may be far off, and don't count as results.", "The remaining notes are on the crystal's structure and ground state.", "The crystal lies 41 meV per atom above another structure of this formula, a measured one (COD 2300459) in space group I4_1/a."]}, "run_times": {"this_property": ["r²SCAN relaxation in a fixed cell for the elastic constants, 6 runs (24 atoms, 54 k-points): from 25 s (7 steps) to 56 s (8 steps) on 16 vCPUs (AMD EPYC), summing to 3.5 min."]}}